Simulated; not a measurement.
{"formula": "C18H34N4NiO14", "space_group": "P-1", "property": "refractive index and optical absorption", "method": {"name": "r²SCAN+rVV10 by independent particles, moved to HSE06's gap, without excitons, local fields, phonons or spin–orbit coupling", "program": "dft", "known_error": "We have no test on magnets, and in our tests on 54 other crystals with direct gaps over 1.2 eV, it missed the refractive index measured below the gap by 3% on average."}, "notes": ["In a magnet one shift for all transitions is crude, and those within an ion's own shell, which colour many such crystals, are missing.", "The onsets share the error of HSE06's gap. In our tests on 44 magnetic insulators of 3d metals, HSE06 missed the measured gap, mostly an edge of absorption, by 0.7 eV on average, and was usually too wide.", "Coordinates of k are in the reciprocal axes of the conventional cell.", "The remaining notes are on the crystal's structure and ground state.", "Without a U, the gap in r²SCAN+rVV10 of a compound with moments on an open d shell can be several times too narrow.", "r²SCAN+rVV10 can choose the wrong magnetic order, or give one to a crystal that really has none."], "caution": "The crystal's structure or ground state is in some doubt; see the notes after the results.", "values": {"refractive_index_at_long_wavelengths": 1.64, "electronic_permittivity": 2.69, "refractive_index_at_589_nm": 1.67, "refractive_index_at_589_nm_by_polarisation": {"at 17° from a": 1.49, "at 15° from c": 1.69, "at 12° from b": 1.8}, "birefringence_at_long_wavelengths": 0.279, "birefringence_at_589_nm": 0.309, "abbe_number": 32, "onset_of_direct_absorption_at_1_per_μm_eV": 4.53, "onset_above_band_gap_eV": 0.35, "onset_of_direct_absorption_at_10_per_μm_eV": 4.58, "direct_absorption_at_589_nm_per_μm": 0, "efficiency_of_an_ideal_solar_cell_0.5_μm_thick_by_direct_absorption_percent": 0.0}, "structure": {"cell": {"a": 7.137, "b": 8.861, "c": 10.448, "alpha": 94.79, "beta": 91.78, "gamma": 111.32}, "sites": [["N", "2i", 0.1824, 0.9502, 0.3724], ["N", "2i", 0.2599, 0.1882, 0.5077], ["H", "2i", 0.0716, 0.6766, 0.9105], ["H", "2i", 0.1068, 0.7389, 0.2512], ["H", "2i", 0.1455, 0.4995, 0.1297], ["H", "2i", 0.1563, 0.0113, 0.2977], ["H", "2i", 0.172, 0.5802, 0.424], ["H", "2i", 0.1657, 0.5863, 0.6854], ["H", "2i", 0.2441, 0.2485, 0.4306], ["H", "2i", 0.3108, 0.9023, 0.0162], ["H", "2i", 0.3236, 0.2533, 0.594], ["H", "2i", 0.3159, 0.0136, 0.6882], ["H", "2i", 0.3295, 0.7735, 0.7685], ["H", "2i", 0.3775, 0.0771, 0.9661], ["H", "2i", 0.3632, 0.6542, -0.0001], ["H", "2i", 0.381, 0.4035, 0.7932], ["H", "2i", 0.4217, 0.6624, 0.6547], ["H", "2i", 0.4537, 0.7238, 0.14], ["H", "2i", 0.4218, 0.5433, 0.2825], ["Ni", "1a", 0, 0, 0], ["C", "2i", 0.0931, 0.3706, 0.0963], ["C", "2i", 0.1553, 0.2806, 0.1972], ["C", "2i", 0.1563, 0.7908, 0.3494], ["C", "2i", 0.1598, 0.3453, 0.9625], ["C", "2i", 0.1902, 0.7067, 0.4451], ["C", "2i", 0.2399, 0.033, 0.4914], ["C", "2i", 0.2515, 0.7874, 0.5709], ["C", "2i", 0.2734, 0.9482, 0.5929], ["C", "2i", 0.294, 0.6984, 0.6764], ["O", "2i", 0.1055, 0.2025, 0.9072], ["O", "2i", 0.1252, 0.1311, 0.1724], ["O", "2i", 0.2317, 0.3606, 0.3033], ["O", "2i", 0.2642, 0.4693, 0.9101], ["O", "2i", 0.2662, 0.9707, 0.9635], ["O", "2i", 0.4108, 0.756, 0.059], ["O", "2i", 0.4652, 0.3605, 0.7384]], "relaxed_in": "r²SCAN+rVV10", "starting_structure": "a measured one from the Crystallography Open Database"}, "ground_state": {"method": "r²SCAN+rVV10", "program": "dft", "energy_above_hull_meV_per_atom": 92, "magnetic_order": "ferromagnetic", "kind_of_order_is_decided_in_this_method": false}, "notes_on_the_results": {"notes": ["Every transition is moved up by 1.20 eV, which makes the least direct gap 4.18 eV, as in HSE06. That is also its band gap.", "The transition across r²SCAN+rVV10's least direct gap, at the zone-boundary point k = (0.5, −0.5, 0), is forbidden or nearly so: its Kane energy 2|p|²/m is under 0.01 eV. The first transition at that point whose mean Kane energy is 1 eV or more lies 0.38 eV higher.", "Direct absorption that is under 1 per μm, but can still matter in a thick piece, begins at the least direct gap of 4.18 eV.", "Some polarisation reaches 1 per μm at 4.52 eV, and at 5.74 eV all of them do, a spread of 1.22 eV. The first polarisation lies at 49° from b and the last at 34° from a, 75° apart. In between, the strongest absorption falls back to 0.56 per μm, at 4.78 eV.", "Up to 11 eV, the mean ε₂, smoothed by 0.1 eV, has 5 peaks, of which the lowest in energy and the most prominent are 1.1 at 4.9 eV, 2.6 at 5.8 eV, 2.2 at 6.5 eV and 1.9 at 8.3 eV.", "The remaining notes are on the crystal's structure and ground state.", "Its volume ends 6% smaller than in the measured structure from which it began. The calculation leaves out thermal and zero-point expansion.", "The magnetic order is undecided, since the lowest states are too close to rank with confidence. The spins lie 7.1 Å or more apart and hardly couple, so they would be paramagnetic at all but the lowest temperatures."]}, "run_times": {"this_property": ["HSE06 single point with band energies (71 atoms, 12 k-points, bands at 6 k-points, spin-polarised): 2.2 min on 32 vCPUs (Intel Xeon).", "r²SCAN+rVV10 single point with independent-particle optics (71 atoms, 90 k-points, 45-point k-mesh for the optics, 278 bands, k·p interpolation between the k-points, spin-polarised): 3.7 min on 16 vCPUs (Intel Xeon).", "r²SCAN+rVV10 single point with independent-particle optics (71 atoms, 90 k-points, 1 k-point for the optics, 101 empty bands, spin-polarised): 2.4 min on 16 vCPUs (AMD EPYC).", "Together these used 2.8 vCPU-hours."]}}